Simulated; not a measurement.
{"formula": "C10H4S4", "space_group": "C222_1", "property": "electric field gradients and quadrupole couplings", "method": {"name": "r²SCAN+rVV10", "program": "dft", "known_error": "In our tests on 74 crystals, 83 quadrupole couplings of various elements lay typically 10% from the measured ones, and within 25% four times in five, though small ones can be far off."}, "notes": ["The gradients are for atoms at rest. Vzz is the tensor's principal value of largest size. A coupling is the size of eQVzz/h, for the isotope's tabulated quadrupole moment Q (Stone, IAEA, INDC(NDS)-0833, 2021). A site's number counts its element's sites in the structure's order.", "Our tests had no ²H. Where water or a CH₃, NH₃ or NH₄ group turns, a measured coupling is an average, and can be far smaller.", "The remaining notes are on the crystal's structure and ground state.", "In a crystal of molecules, the gap in r²SCAN+rVV10 was typically 35 to 45% narrower than by G₀W₀ in our tests."], "caution": "Some of these results are doubtful; see the notes after them.", "structure": {"cell": {"a": 4.732, "b": 13.758, "c": 14.312}, "sites": [["C", "4b", 0, 0.0109, 0.25], ["C", "4b", 0, 0.1118, 0.25], ["C", "8c", 0.0153, 0.2655, 0.5819], ["C", "8c", 0.1897, 0.1491, 0.1812], ["C", "8c", 0.1821, 0.426, 0.6313], ["C", "8c", 0.2122, 0.2583, 0.6513], ["H", "8c", 0.095, 0.208, 0.954], ["H", "8c", 0.2154, 0.3104, 0.1795], ["S", "8c", 0.0555, 0.3844, 0.9499], ["S", "8c", 0.2127, 0.041, 0.835]], "relaxed_in": "r²SCAN+rVV10", "starting_structure": "a measured one from the Crystallography Open Database"}, "values": {"sites": {"C1": {"Vzz_1e21_V_per_m2": 2.08, "asymmetry": 0.04}, "C2": {"Vzz_1e21_V_per_m2": 1.03, "asymmetry": 0.11}, "C3": {"Vzz_1e21_V_per_m2": -2.42, "asymmetry": 0.51}, "C4": {"Vzz_1e21_V_per_m2": 1.25, "asymmetry": 0.38}, "C5": {"Vzz_1e21_V_per_m2": 1.92, "asymmetry": 0.17}, "C6": {"Vzz_1e21_V_per_m2": 1.82, "asymmetry": 0.27}, "H1": {"Vzz_1e21_V_per_m2": 2.95, "asymmetry": 0.08, "isotope": "2H", "quadrupole_coupling_size_MHz": 0.204, "highest_NQR_line_MHz": 0.157}, "H2": {"Vzz_1e21_V_per_m2": 2.92, "asymmetry": 0.06, "isotope": "2H", "quadrupole_coupling_size_MHz": 0.202, "highest_NQR_line_MHz": 0.154}, "S1": {"Vzz_1e21_V_per_m2": 18.2, "asymmetry": 0.69, "Vzz_axis": "at 40° to its shortest bond (to C)", "isotope": "33S", "quadrupole_coupling_size_MHz": 30.6, "highest_NQR_line_MHz": 16.5}, "S2": {"Vzz_1e21_V_per_m2": 20.0, "asymmetry": 0.91, "Vzz_axis": "at 46° to its shortest bond (to C)", "isotope": "33S", "quadrupole_coupling_size_MHz": 33.6, "highest_NQR_line_MHz": 19.0}}}, "ground_state": {"method": "r²SCAN+rVV10", "program": "dft", "energy_above_hull_meV_per_atom": 250, "magnetic_order": "none"}, "notes_on_the_results": {"notes": ["By Löwdin's projections, S1's p orbital along the axis of Vzz holds 0.95 electrons, and the two across it 1.51 each on average; S2's p orbital along the axis of Vzz holds 0.94 electrons, and the two across it 1.51 each on average. These counts move charge from anions to cations, so they compare only between sites with like neighbours, and to about 0.03 electron. In our tests such counts followed large changes of a gradient, but not always those of about 10%.", "Where the asymmetry is near 1, Vzz's sign and axis say little."]}, "run_times": {"this_property": ["r²SCAN+rVV10 single point with electric field gradients (36 atoms, 80 k-points): 14 s on 16 vCPUs (AMD EPYC).", "r²SCAN+rVV10 single point (36 atoms, 80 k-points): 20 s on 16 vCPUs (AMD EPYC).", "Together these used 9.1 vCPU-minutes."]}}